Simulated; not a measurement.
{"fragment": "Mo(cyclo[CCHCHCHCHCH])", "formula": "MoC6H5", "face": "Mo₃Si(110)", "about": "Part of a network of reactions for the thermal atomic layer deposition of Mo3Si on itself. The slab was cut from the crystal at rev-vdW-DF2's lattice (a = 4.891 Å), and is 6.7 Å thick, with its lowest 44% of atoms held and Si outermost. In rev-vdW-DF2 it had the lowest surface energy of 15 endings of 5 low-index faces that aren't polar, each in its smallest cell, at chemical potentials midway between those of the film's equilibria with its two neighbouring solids. In rev-vdW-DF2's tests of this slab with Cl, CO and an adatom, a finer k-mesh than the energies' moved an energy of adsorption by up to 0.008 eV (0.5%), a wider cell (where the site was the same) by 0.005 eV (0.3%), and more held layers by 0.05 eV (3.1%), where the percentages are of those energies' mean size.", "method": "Plane-wave PAW DFT. rev-vdW-DF2 made the structures and vibrations, from starts that learned potentials proposed, and r²SCAN+rVV10, optB88-vdW and RPBE are single points on those structures. optB88-vdW is close kin to rev-vdW-DF2, so their agreement shows little, and RPBE has no dispersion, so it binds large fragments too weakly. A star marks what is adsorbed. Each fragment is alone in its cell on a clean face, where a film that grows is crowded and rough. Energies are electronic, with no zero-point energy unless they say so. The slab is Mo48Si24, with its lowest 32 atoms held, in a cell of 1.35 nm² by 22.5 Å, with a dipole correction. Its k-mesh is 2×2 shifted for structures and 3×3 shifted for energies, which are extrapolated from a Gaussian smearing of 0.2 eV. Each energy had a search for lower electronic states. rev-vdW-DF2's also tested for a magnet, and the other methods have spin only where it found one. Free molecules and solids were relaxed in rev-vdW-DF2 too, in cells and meshes of their own, and each method has one cutoff for them and the slab. Atoms count as bonded within 1.22 times the sum of their covalent radii plus 0.1 Å, and hollows of different stacking aren't told apart. Wavenumbers are with the slab held still, so by the reduced mass the stretch of a bond to one of its atoms is too low, by up to about half where that atom is much the lighter.", "search": "The learned potential PET-MAD relaxed 112 starts, which were made by docking it at random sites. It then tried 96 changes to the lowest. Another learned potential relaxed 144 more starts. DFT relaxed 2 of the proposed structures.", "known_errors": ["Against 9 binding energies of H, O and small molecules on Ru, Rh and Ir, derived from measurements, the mean absolute error was 0.33 eV (29% of the mean size) in rev-vdW-DF2, 0.49 (43%) in r²SCAN+rVV10, 0.33 (29%) in optB88-vdW and 0.29 (25%) in RPBE. In rev-vdW-DF2, all of them were too strong. RPBE's error is mostly that of NH₃ and two alkanes, which it binds too weakly or not at all. In rev-vdW-DF2, 7 differences between them of over 0.2 eV (0.61 on average) were 25% off, and 100% had the right sign. So rev-vdW-DF2 missed our pass mark (0.2 eV and 25%, with differences under 50% off and 85% right in sign). Trends between faces are barely tested. No measured case had a halogen, a precursor or a large ligand, or was on Mo or a compound.", "In all 26 whole reactions that were checked against tabulated enthalpies (of metal halides, carbonyls and RuO₄), all four methods put the way from the gaseous precursor to the film too far uphill, by a mean 1.6 to 1.9 eV a molecule (47% to 57% of the mean size). Their spread doesn't show this error, and how it's shared among the steps is unknown.", "A random 75 early fragments were searched again, about three times as hard and from another seed. In rev-vdW-DF2 that found a state over 0.1 eV lower (3% of a mean formation energy) in 6 of them, by at most 0.8 eV. The larger ones among them had had about 50 to 65 starts on PET-MAD, where later ones have 112."], "formation_energy_eV": {"reaction": "Mo(solid) + 6 CH4(g) → Mo(cyclo[CCHCHCHCHCH])* + 9.5 H2(g)", "rev-vdW-DF2": 5.83, "r²SCAN+rVV10": 6.66, "optB88-vdW": 5.86, "RPBE": 7.54, "range": "1.71 eV, 26% of their mean size (0.83 eV without RPBE)", "signs": "agree"}, "in_rev-vdW-DF2": {"bonded": "Mo to 3 Mo and 2 Si; C to 1 Si", "bonds_to_the_slab_Å": {"Mo1–Si(s)": [2.5, 2.61], "Mo1–Mo(s)": [2.72, 2.78, 3.07], "C2–Si(s)": [1.93]}, "own_bonds_Å": {"Mo1–C2": 2.27, "Mo1–C3": 2.34, "C2–C3": 1.43, "Mo1–C5": 2.36, "C3–C5": 1.42, "Mo1–C7": 2.33, "C5–C7": 1.42, "Mo1–C9": 2.33, "C7–C9": 1.42, "Mo1–C11": 2.3, "C2–C11": 1.44, "C9–C11": 1.42}, "bader_charge_e": -0.38, "bader_charges_e": {"Mo1": 0.61, "C2": -0.71, "C3": -0.1, "C5": -0.1, "C7": -0.12, "C9": -0.1, "C11": -0.14}, "work_function_eV": {"clean": 4.7, "with_it": 4.11}, "d_band_centre_of_the_bonded_atoms_when_clean_eV": -0.36, "largest_move_of_a_slab_atom_Å": 0.2, "poses_and_their_eV_above_it_on_the_structures_mesh": [["Mo to 3 Mo and 2 Si; C to 1 Si", 0.0], ["Mo to 3 Mo and 3 Si; C to 1 Si", 0.32]], "structure_Å": "Mo1 0.00 0.00 1.03; C2 -2.08 0.48 1.81; C3 -1.24 1.55 2.25; H4 -1.48 2.57 1.92; C5 -0.05 1.32 2.98; H6 0.59 2.17 3.23; C7 0.34 0.00 3.33; H8 1.28 -0.17 3.86; C9 -0.53 -1.07 3.02; H10 -0.27 -2.09 3.30; C11 -1.73 -0.84 2.29; H12 -2.37 -1.68 2.03; Mo(s) -1.05 1.30 -1.55; Mo(s) 0.96 -0.12 -1.58; Mo(s) -1.51 -1.50 -0.67; Si(s) 0.99 2.08 0.05; Si(s) 0.91 -2.26 0.11; Si(s) -3.11 0.58 0.18"}, "run_times": ["a search for a fragment's poses with the learned potential PET-MAD (84 atoms): 822 s on 16 vCPUs (Intel Xeon).", "relaxations with a learned potential, and not DFT (84 atoms): 52 s on one shared H100.", "rev-vdW-DF2 relaxation of a slab, 3 runs (72 to 84 atoms): 31 to 492 s each on 16 vCPUs (AMD EPYC, Intel Xeon).", "rev-vdW-DF2 single point on a slab, with a search for lower electronic states, 3 runs (72 to 84 atoms): 19 to 261 s each on 16 vCPUs (AMD EPYC).", "r²SCAN+rVV10 single point on a slab, with a search for lower electronic states, 2 runs (72 to 84 atoms): 95 to 365 s each on 16 vCPUs (AMD EPYC, Intel Xeon).", "optB88-vdW single point on a slab, with a search for lower electronic states, 2 runs (72 to 84 atoms): 30 to 138 s each on 16 vCPUs (AMD EPYC, Intel Xeon).", "RPBE single point on a slab, with a search for lower electronic states, 2 runs (72 to 84 atoms): 39 to 62 s each on 16 vCPUs (AMD EPYC, Intel Xeon).", "rev-vdW-DF2 force constants of an adsorbate by finite differences in the DFT code, 2 runs (84 atoms): 521 to 546 s each on 16 vCPUs (AMD EPYC)."]}